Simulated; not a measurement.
{"formula": "RbMo3Te3", "space_group": "P6_3/m", "property": "vacancy", "of": {"defect": "Te vacancy", "charge": 0}, "method": {"name": "r²SCAN+rVV10 supercell, relaxed in a fixed cell", "program": "dft", "known_error": "In 25 pure metals the vacancy's energy was 0.3 eV from the measured one on average and up to 1.1 eV off; no alloy or metallic compound was checked, and of magnetic compounds only two oxides, whose O vacancies were 0.3 and 0.9 eV too high."}, "notes": ["It is in a supercell of 70 atoms that repeats every 10.9 Å.", "In the compound the chemical potential of Te is at most its element's, and wherever it is lower, the vacancy costs less by as much.", "The values leave out spin–orbit coupling."], "caution": "The crystal's structure or ground state is in some doubt; see the notes after the results.", "values": {"formation_energy_with_its_atom_put_in_its_element_eV": 2.79, "the_same_with_no_atom_moved_eV": 2.98, "element_as": "trigonal Te (space group P3_121)", "change_of_net_moment_muB": 0.0}, "structure": {"cell": {"a": 9.854, "c": 4.59}, "sites": [["Rb", "2c", "1/3", "2/3", 0.25], ["Mo", "6h", 0.0264, 0.166, 0.25], ["Te", "6h", 0.3552, 0.299, 0.25]], "relaxed_in": "r²SCAN+rVV10", "starting_structure": "a calculated one from the Materials Project"}, "ground_state": {"method": "r²SCAN+rVV10", "program": "dft", "energy_above_hull_meV_per_atom": 0, "magnetic_order": "none"}, "notes_on_the_results": {"notes": ["Relaxing moves the nearest atoms: 4 Mo by 0.02 Å outwards on average.", "A learned potential (PET-OMat) gave DFT its first guess, and found no other low minimum by pushing the atoms around this vacancy.", "The remaining notes are on the crystal's structure and ground state.", "The ground state's bands, in r²SCAN+rVV10, touch or overlap only slightly, and that functional can close a real gap."]}, "run_times": {"this_property": ["The learned potential PET-OMat, relaxations of a supercell with a vacancy (69 atoms, 1 defect position): 41 s on 16 vCPUs (AMD EPYC).", "r²SCAN+rVV10 relaxation in a fixed cell, 2 runs (8 k-points): 65 s (69 atoms, 5 steps) and 2.6 min (70 atoms, 11 steps) on 16 vCPUs (AMD EPYC).", "r²SCAN+rVV10 single point, 4 runs (69 atoms): from 35 s (8 k-points) to 1.7 min (8 k-points, spin-polarised) on 16 vCPUs (AMD EPYC), summing to 5.0 min.", "r²SCAN+rVV10 single point, 2 runs (14 atoms): 31 s (40 k-points) and 57 s (120 k-points) on 4 vCPUs (Intel Xeon).", "Together these used 2.6 vCPU-hours.", "Its runs, timed or not, include those on the perfect crystal, but not any shared ones behind its element's energy."]}}